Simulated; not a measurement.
{"formula": "Ti2VIr2CuAl2", "space_group": "P-4m2", "property": "Bader charges", "method": {"name": "r²SCAN, with Bader's analysis of the density", "program": "our DFT code", "known_error": "In our tests on over 100 crystals, our DFT code's and VASP's mean charges of an element differed by 0.01 e in the median, and by about 0.3 e at most, in perchlorates, where our DFT code's match a calculation with all the electrons."}, "notes": ["Sites are numbered by element in the order of the structure's list, and are given only where an element's atoms differ by 0.05 e or more.", "A Bader charge is not an oxidation state: in a salt it's usually smaller, and in an alloy it also counts how the atoms share the space.", "Our own script averages the atoms' charges, and gives any maximum of the density on a bond between two like atoms of a non-metal or metalloid to those atoms.", "Electrons between the atoms, as in an electride, count as an atom's unless the density has a maximum there.", "The values leave out spin–orbit coupling.", "The remaining notes are on the crystal's structure and ground state.", "r²SCAN can give a metal moments that are too large, or that the real one lacks, and can choose the wrong order."], "values": {"mean_charges_e": {"Ti": 1.41, "V": 0.57, "Ir": -3.19, "Cu": -0.51, "Al": 1.75}, "charges_of_unlike_sites_e": {"Ir1": -3.23, "Ir2": -3.15}, "mean_basin_volumes_Å3": {"Ti": 9.4, "V": 12.0, "Ir": 27.6, "Cu": 14.1, "Al": 6.6}}, "structure": {"cell": {"a": 4.3, "c": 6.125}, "sites": [["Ti", "2g", 0, 0.5, 0.2494], ["V", "1a", 0, 0, 0], ["Ir", "1b", 0.5, 0.5, 0], ["Ir", "1d", 0, 0, 0.5], ["Cu", "1c", 0.5, 0.5, 0.5], ["Al", "2g", 0, 0.5, 0.7421]], "relaxed_in": "r²SCAN", "starting_structure": "a calculated one from the Open Quantum Materials Database"}, "ground_state": {"method": "r²SCAN", "program": "our DFT code", "energy_above_hull_meV_per_atom": 0, "magnetic_order": "ferromagnetic"}, "run_times": {"this_property": ["Our DFT code, r²SCAN single point with Bader charges (8 atoms, 784 k-points, spin-polarised): 1.9 min on 4 vCPUs (AMD EPYC)."]}}